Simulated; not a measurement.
{"material": "amorphous Si₈₃B₁₇ oxide", "family": "silicate glasses and oxynitrides", "design": {"base": "Si", "second": "B", "second_percent": 17, "third": null, "third_percent": 0, "fourth": null, "fourth_percent": 0, "nitrogen": 0}, "nominal_atomic_percent": {"B": 5.83, "O": 65.69, "Si": 28.47}, "method": "The learned potential PET-MAD-S 1.6 cooled 6 melts of about 102 atoms (starting temperature 4300 to 4500 K) at 120 K/ps, with its pressure corrected to DFT's, to 45% of their starting temperature, and then to 300 K in a few ps. r²SCAN+rVV10 then relaxed each glass's atoms and volume at 0 K. Springs kept the hot anions from pairing. So fast a quench leaves more disorder than a real glass has, and the composition may really crystallise or unmix. VASP then calculated the cells in r²SCAN+rVV10 at one k-point, without spin. A learned potential proposes how the ions follow a strain or a field, and directions in which it slides are pinned. That can leave one cell's modulus a fifth too high. The moduli are Voigt's averages, an upper bound. Neighbours are counted within 1.32 times the cation's usual distance to its three nearest anions, and their means are over the cations. The mean bond length averages each kind of bond's median. The formation energy is from the elements' crystals and molecules, with no correction. The electrons' responses are plain r²SCAN's. The spectrum is of independent electrons on a finer mesh, with the empty bands raised by HSE06's shift. Tauc's line is fitted where α is 30,000 to 200,000 per cm, and no gap is given where it ends well below the cells' lowest transitions. The index is at 633 nm, from ε∞ in a finite field, with that spectrum's dispersion.", "check_against_measurements": {"summary": "Against measurements on dense films and bulk glasses of oxides and oxynitrides, this method's mean error, and its root-mean-square error in a change, were: density 1% low and 5% (45 cases); Young's modulus 18% low and 21% (29 cases); index 1% high and 3% (34 cases); dielectric constant κ 3% low and 37% (76 cases); Tauc gap 13% low and 23% (31 cases, and 1 with no value). Over amorphous materials of all sorts, they were 1% high and 2% for 50 bond lengths, and 1% high and 13% for 53 coordination numbers. No formation energy or thermal conductivity was compared.", "properties": {"density": {"bar": "met", "least_change_taken_as_resolved": "12%"}, "Young's modulus": {"bar": "missed, with an error in a change of 21% (23% among films), against a bar of 11% and 64% for predicting no change", "least_change_taken_as_resolved": "26%"}, "refractive index": {"bar": "missed, with an error in a change of 4.1% among films, against a bar of 3.5% and 19% for predicting no change", "least_change_taken_as_resolved": "7%"}, "dielectric constant κ": {"bar": "missed, with an error in a change of 37% (45% among films), against a bar of 15% and 90% for predicting no change", "least_change_taken_as_resolved": "57%"}, "Tauc gap": {"bar": "missed, with an error in a change of 23%, against a bar of 9% and 39% for predicting no change", "least_change_taken_as_resolved": "26%"}, "mean bond length": {"bar": "missed, with an error in a change of 2.7% among films, against a bar of 2% and 22% for predicting no change", "least_change_taken_as_resolved": "4%"}, "mean coordination number": {"bar": "missed, with an error in a change of 13% (15% among films), against a bar of 10% and 69% for predicting no change", "least_change_taken_as_resolved": "17%"}}}, "density_g_per_cm3": {"mean": 2.191, "standard_error": 0.043, "cells": 6}, "youngs_modulus_gpa": {"mean": 54.596, "standard_error": 3.938, "cells": 6}, "refractive_index": {"mean": 1.472, "standard_error": 0.011, "cells": 4}, "static_dielectric_constant": {"mean": 3.775, "standard_error": 0.081, "cells": 4}, "tauc_gap_ev": {"mean": 8.329, "standard_error": 0.235, "cells": 4}, "mean_coordination": {"mean": 3.818, "standard_error": 0.006, "cells": 6}, "mean_bond_length_angstrom": {"mean": 1.585, "standard_error": 0.001, "cells": 6}, "formation_energy_ev_per_atom": {"mean": -2.901, "standard_error": 0.004, "cells": 6}, "neighbours": {"B": {"O": {"number": 2.972, "median_distance_angstrom": 1.367}}, "O": {"B": {"number": 0.268, "median_distance_angstrom": 1.367}, "Si": {"number": 1.728, "median_distance_angstrom": 1.619}}, "Si": {"O": {"number": 3.994, "median_distance_angstrom": 1.619}}}, "spectrum": {"note": "Near and below the gap it includes the defect states that so fast a quench leaves.", "photon_energy_ev": [7.3, 7.8, 8.3, 8.8, 9.3, 9.8, 10.3, 10.8, 11.3], "epsilon_2": [0.001, 0.008, 0.036, 0.111, 0.338, 0.81, 1.203, 1.428, 1.671]}, "notes_on_the_results": {"remarks": ["HSE06's highest filled and lowest empty levels at Γ, which may be a defect's, lie 7.49, 7.45, 7.20, 7.32 eV apart in the cells. It puts the six levels on each side of the gap 1.16 eV further apart, on average, than r²SCAN does.", "Tauc's line is fitted to the cells' mean r²SCAN spectrum of independent electrons, raised by that much, where α is 30,000 to 200,000 cm⁻¹. α first reaches 10,000 cm⁻¹ at 8.35 eV and 100,000 cm⁻¹ at 9.40 eV.", "The cells' own indices are 1.459, 1.471, 1.454, 1.502, and those cells' mean density is 2.214 g/cm³."]}, "run_times": ["melt and quench on the learned potential PET-MAD-S 1.6 (with VASP's single points, to correct its pressure), 3 runs (99 to 102 atoms): 2,491 to 2,743 s each on 4 vCPUs (Intel Xeon).", "r²SCAN+rVV10 relaxation in VASP, 6 runs (99 to 102 atoms): 306 to 498 s each on 16 vCPUs (AMD EPYC).", "r²SCAN response to a field in VASP, 4 runs (99 to 102 atoms): 847 to 1,536 s each on 16 vCPUs (AMD EPYC).", "r²SCAN+rVV10 force constants in VASP, 4 runs (99 to 102 atoms): 443 to 759 s each on 16 vCPUs (AMD EPYC, Intel Xeon).", "r²SCAN+rVV10 elastic constants in VASP, 6 runs (99 to 102 atoms): 660 to 1,003 s each on 16 vCPUs (AMD EPYC, Intel Xeon).", "HSE06 levels in VASP, 4 runs (99 to 102 atoms): 112 to 170 s each on 16 vCPUs (AMD EPYC).", "r²SCAN optical spectrum in VASP, 4 runs (99 to 102 atoms): 359 to 588 s each on 16 vCPUs (AMD EPYC, Intel Xeon).", "melt and quench on the learned potential PET-MAD-S 1.6, 3 runs (102 atoms): 3,012 to 5,733 s each on 4 vCPUs (AMD EPYC, Intel Xeon).", "r²SCAN response to a field in VASP (again, by damped steps, as the Born charges had missed their sum rule), 3 runs (102 atoms): 1,572 to 2,538 s each on 16 vCPUs (AMD EPYC)."]}